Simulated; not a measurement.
{"step": "Al(N(CH3)2)2(Me-amd)* → Al(N(CH3)2)2* + Me-amd*", "abbreviations": {"Me-amd": "N,N'-dimethylacetamidinate, C4H9N2"}, "face": "RuAl(100)", "about": "Part of a network of reactions for the thermal atomic layer deposition of RuAl on itself. The slab was cut from the crystal at rev-vdW-DF2's lattice (a = 2.993 Å), and is 8.8 Å thick, with its lowest 57% of atoms held and Al outermost. In rev-vdW-DF2 it had the lowest surface energy of 8 endings of 5 low-index faces that aren't polar, each in its smallest cell, at chemical potentials midway between those of the film's equilibria with its two neighbouring solids. In rev-vdW-DF2's tests of this slab with Cl, CO and an adatom, a finer k-mesh than the energies' moved an energy of adsorption by up to 0.02 eV (0.9%), a wider cell (where the site was the same) by 0.02 eV (0.9%), and more held layers by 0.02 eV (1.2%), where the percentages are of those energies' mean size.", "method": "Plane-wave PAW DFT in our DFT code. rev-vdW-DF2 made the structures and vibrations, from starts that learned potentials proposed, and r²SCAN+rVV10, optB88-vdW and RPBE are single points on those structures. optB88-vdW is close kin to rev-vdW-DF2, so their agreement shows little, and RPBE has no dispersion, so it binds large fragments too weakly. A star marks what is adsorbed. Each fragment is alone in its cell on a clean face, where a film that grows is crowded and rough. Energies are electronic, with no zero-point energy unless they say so. The slab is Al72Ru54, with its lowest 72 atoms held, in a cell of 1.61 nm² by 27.5 Å, with a dipole correction. Its k-mesh is 2×2 shifted for structures and 3×3 for energies, which are extrapolated from a Gaussian smearing of 0.2 eV. Each energy had a search for lower electronic states. rev-vdW-DF2's also tested for a magnet, and the other methods have spin only where it found one. Wavenumbers are with the slab held still, so by the reduced mass the stretch of a bond to one of its atoms is too low, by up to about half where that atom is much the lighter. Reactants and products are each at their lowest found, and apart, from runs that aren't among those timed here. Free molecules and solids were relaxed in rev-vdW-DF2 too, in cells and meshes of their own, and each method has one cutoff for them and the slab. Atoms count as bonded within 1.22 times the sum of their covalent radii plus 0.1 Å, and hollows of different stacking aren't told apart.", "search": "The learned potential PET-MAD began 32 scans, and refined the lowest, which it also tried at 24 other places. Another learned potential climbed from 32 copies of the lowest tops. DFT tried 3 of the lowest paths, and a lower one may exist. Moves between sites and conformers are taken to be faster than the step. One calculator jumped between all these structures, which is the likely cause of any warning on its trajectory's energy.", "known_errors": ["Against 15 barriers of small molecules on Ru, Rh, Ir and NiAl, derived from measurements (three are those of functionals that match molecular beams, one of them RPBE), the mean absolute error was 0.41 eV (46% of the mean size) in rev-vdW-DF2, 0.50 (55%) in r²SCAN+rVV10, 0.35 (39%) in optB88-vdW and 0.16 (18%) in RPBE. On average rev-vdW-DF2 put the 7 from the gas 0.56 eV (77%) too low, the 5 splittings on the surface 0.29 eV (31%) too low and the 3 recombinations 0.28 eV (22%) too high. In rev-vdW-DF2, 29 differences between them of over 0.2 eV (0.87 on average) were 58% off, and 86% had the right sign. So rev-vdW-DF2 missed our pass mark (0.2 eV and 25%, with differences under 50% off and 85% right in sign). RPBE met it. Trends between faces are barely tested. No measured case had a halogen, a precursor or a large ligand, or was on Mo or a silicide.", "In all 26 whole reactions that were checked against tabulated enthalpies (of metal halides, carbonyls and RuO₄), all four methods put the way from the gaseous precursor to the film too far uphill, by a mean 1.6 to 1.9 eV a molecule (47% to 57% of the mean size). Their spread doesn't show this error, and how it's shared among the steps is unknown.", "A random 162 steps were searched again on PET-MAD alone, about three times as hard and from another seed. In rev-vdW-DF2 its top was over 0.1 eV lower (about 14% of a typical barrier) in 24, and that much higher in 11. Only 10 of the lower ones were converged saddles that lead to the products, and those were at most 0.5 eV lower.", "As a test of the program alone, VASP made r²SCAN+rVV10 single points on the same structures for 1099 steps of smaller fragments without spin. Its barriers differed from our DFT code's by a mean 0.004 eV (0.6% of their mean size), and by at most 0.03."], "outcome": "The top is a saddle that was converged on DFT's forces, with a negative curvature along its mode. DFT relaxations from its two sides gave the structures before and after it. Those could stop at 0.05 eV/Å, so either may be a shelf and no true minimum. The saddle's mode hardly changes the reacting Al–N distance, so it's mainly another motion, such as a turn, a slide or an approach to the slab.", "top_above_the_reactants_eV": {"rev-vdW-DF2": 0.79, "r²SCAN+rVV10": 0.91, "optB88-vdW": 0.77, "RPBE": 0.6, "range": "0.31 eV, 40% of their mean size (0.14 eV without RPBE)"}, "top_above_the_free_molecule_eV": {"rev-vdW-DF2": -2.1, "r²SCAN+rVV10": -2.11, "optB88-vdW": -2.23, "RPBE": -0.06, "range": "2.17 eV, 134% of their mean size (0.13 eV without RPBE)", "signs": "agree"}, "reaction_energy_eV": {"rev-vdW-DF2": -0.25, "r²SCAN+rVV10": -0.11, "optB88-vdW": -0.2, "RPBE": -0.64, "range": "0.53 eV, 177% of their mean size (0.14 eV without RPBE)", "signs": "agree"}, "rates": {"about": "By transition-state theory, at kT/h over the highest in free energy of the top and the two sides, with no tunnelling, diffusion or count of equivalent paths. Where two fragments meet, a constant is per site, and is to be multiplied by both coverages. The adsorbate's atoms vibrate harmonically on a rigid slab, with imaginary modes and those under 50 cm⁻¹ raised to that, which understates the entropy of what is loosely bound.", "°C": [200, 300, 400], "forward": {"rev-vdW-DF2_zero_point_change_to_the_top_eV": -0.06, "rev-vdW-DF2_prefactor_over_the_top_at_300_°C_per_s": "7.3e+13", "log10_rate_constant_per_s": {"rev-vdW-DF2": [6.0, 7.4, 8.4], "r²SCAN+rVV10": [4.7, 6.3, 7.5], "optB88-vdW": [6.1, 7.6, 8.5], "RPBE": [8.0, 9.1, 9.8], "range": [3.3, 2.8, 2.3], "range_without_RPBE": [1.4, 1.3, 1.0]}}, "backward": {"rev-vdW-DF2_zero_point_change_to_the_top_eV": 0.0, "rev-vdW-DF2_prefactor_over_the_top_at_300_°C_per_s": "2.6e+12", "log10_rate_constant_per_s": {"rev-vdW-DF2": [1.4, 3.3, 4.7], "r²SCAN+rVV10": [1.5, 3.4, 4.8], "optB88-vdW": [2.0, 3.8, 5.1], "RPBE": [-0.8, 1.5, 3.1], "range": [2.8, 2.3, 2.0], "range_without_RPBE": [0.6, 0.5, 0.4]}}, "from_the_gas": {"about": "Of an ideal gas that is trapped at every collision, and then either leaves or takes this step, on 15 sites a nm².", "collisions_per_site_and_s_at_10_Pa": [5700.0, 5200.0, 4800.0], "log10_chance_per_collision": {"rev-vdW-DF2": [0.0, 0.0, 0.0], "r²SCAN+rVV10": [0.0, 0.0, 0.0], "optB88-vdW": [0.0, 0.0, 0.0], "RPBE": [-9.8, -9.7, -9.6], "range": [9.8, 9.7, 9.6], "range_without_RPBE": [0.0, 0.0, 0.0]}}}, "in_rev-vdW-DF2": {"apart": {"Al(N(CH3)2)2(Me-amd)*": "Al to 4 Al and 1 Ru; N to 1 Al (×3)", "Al(N(CH3)2)2*": "Al to 4 Al and 1 Ru; N to 1 Al (×2)", "Me-amd*": "N to 1 Al (×2)"}, "along_the_path": {"before": {"eV_against_the_top_on_the_structures_mesh": -0.4, "parting_Al1–N30_Å": 2.09, "bonded": "Al to 4 Al and 1 Ru; N to 1 Al (×4)"}, "top": {"eV_against_the_top_on_the_structures_mesh": 0.0, "parting_Al1–N30_Å": 3.02, "bonded": "Al to 4 Al and 1 Ru; N to 1 Al (×3)"}, "after": {"eV_against_the_top_on_the_structures_mesh": -0.16, "parting_Al1–N30_Å": 3.06, "bonded": "Al to 4 Al and 1 Ru; N to 1 Al (×3)"}}, "at_the_top": {"bonds_to_the_slab_Å": {"Al1–Ru(s)": [2.44], "Al1–Al(s)": [2.69, 2.8, 2.89, 2.91], "N6–Al(s)": [2.07], "N24–Al(s)": [1.98], "N30–Al(s)": [2.03]}, "own_bonds_Å": {"Al1–N6": 2.02, "C2–N6": 1.48, "N6–C7": 1.48, "Al1–N15": 1.83, "C11–N15": 1.45, "N15–C16": 1.45, "C20–N24": 1.46, "N24–C25": 1.33, "C25–C26": 1.51, "C25–N30": 1.35, "N30–C31": 1.46}, "bader_charge_e": -0.74, "bader_charges_e": {"Al1": 2.04, "C2": 0.31, "N6": -1.46, "C7": 0.29, "C11": 0.35, "N15": -1.4, "C16": 0.34, "C20": 0.32, "N24": -1.35, "C25": 1.01, "C26": 0.01, "N30": -1.34, "C31": 0.31}, "work_function_eV": {"clean": 3.39, "with_it": 2.7}, "d_band_centre_of_the_bonded_atoms_when_clean_eV": -1.23, "largest_move_of_a_slab_atom_Å": 0.58, "wavenumbers_cm-1": "43i 49 71 77 95 102 103 104 121 142 143 157 182 182 193 208 222 223 234 243 249 272 289 298 307 324 348 373 375 398 436 451 511 535 564 605 622 815 888 958 973 1000 1016 1029 1054 1068 1076 1079 1082 1091 1104 1120 1127 1138 1142 1147 1191 1243 1343 1362 1374 1377 1392 1402 1407 1409 1412 1417 1421 1425 1428 1430 1432 1442 1445 1447 1449 1460 1464 1477 1509 2821 2836 2852 2855 2871 2884 2894 2896 2915 2927 2936 2943 2949 2952 2962 2982 2997 3000 3028 3034 3065", "structure_Å": "Al1 0.00 0.00 1.77; C2 2.89 -0.37 3.10; H3 3.09 -1.36 2.67; H4 2.56 -0.49 4.14; H5 3.85 0.18 3.10; N6 1.91 0.38 2.29; C7 1.95 1.76 2.82; H8 1.71 1.77 3.90; H9 2.96 2.20 2.69; H10 1.24 2.42 2.29; C11 -1.36 1.45 3.86; H12 -2.37 1.92 3.78; H13 -0.63 2.21 3.54; H14 -1.19 1.24 4.94; N15 -1.29 0.25 3.04; C16 -2.37 -0.66 3.39; H17 -2.25 -1.08 4.41; H18 -3.35 -0.14 3.37; H19 -2.42 -1.50 2.68; C20 -3.35 -4.70 2.87; H21 -3.06 -5.62 3.39; H22 -4.15 -4.94 2.15; H23 -3.79 -4.00 3.60; N24 -2.24 -4.10 2.13; C25 -1.19 -3.65 2.83; C26 -1.11 -3.94 4.31; H27 -2.10 -3.88 4.78; H28 -0.74 -4.97 4.48; H29 -0.44 -3.25 4.83; N30 -0.19 -2.98 2.22; C31 1.07 -2.97 2.96; H32 1.87 -2.71 2.25; H33 1.09 -2.24 3.78; H34 1.32 -3.96 3.37; Ru(s) -0.07 -0.03 -0.67; Al(s) -0.14 -2.37 0.29; Al(s) -0.11 2.28 0.00; Al(s) 2.22 0.11 0.26; Al(s) -2.37 0.02 0.07; Al(s) -2.25 -4.20 0.16"}}, "notes": ["Whatever has over nine atoms other than H is in a wider cell than the rest. Each energy is taken against its own cell's clean slab.", "No barrier was sought between the gas and its adsorbed state."], "run_times": ["a search for a fragment's poses with the learned potential PET-MAD (160 atoms): 1,220 s on 16 vCPUs (AMD EPYC).", "a search for a step's saddles with the learned potential PET-MAD (160 atoms): 3,807 s on 16 vCPUs (Intel Xeon).", "rev-vdW-DF2 search for a saddle and its ends in our DFT code, with the learned potential PET-MAD choosing the steps, 2 runs (160 atoms): 3,434 to 4,824 s each on 16 vCPUs (AMD EPYC, Intel Xeon).", "rev-vdW-DF2 relaxation of a slab in our DFT code (126 atoms): 84 s on 16 vCPUs (AMD EPYC).", "rev-vdW-DF2 single point on a slab in our DFT code, with a search for lower electronic states, 3 runs (126 to 160 atoms): 52 to 442 s each on 16 vCPUs (AMD EPYC).", "r²SCAN+rVV10 single point on a slab in our DFT code, with a search for lower electronic states, 2 runs (126 to 160 atoms): 237 to 325 s each on 16 vCPUs (AMD EPYC).", "optB88-vdW single point on a slab in our DFT code, with a search for lower electronic states, 2 runs (126 to 160 atoms): 91 to 103 s each on 16 vCPUs (AMD EPYC).", "RPBE single point on a slab in our DFT code, with a search for lower electronic states, 2 runs (126 to 160 atoms): 63 to 85 s each on 16 vCPUs (AMD EPYC).", "searches for saddles and their ends with a learned potential, and not DFT (160 atoms): 43 s on one shared H100.", "rev-vdW-DF2 force constants of an adsorbate by finite differences in our DFT code, 6 runs (160 atoms): 903 to 2,615 s each on 16 vCPUs (AMD EPYC, Intel Xeon)."]}